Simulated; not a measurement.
{"formula": "C16H14ClNO4", "space_group": "P-1", "property": "relaxed structure and formation energy", "method": {"name": "r²SCAN+rVV10", "program": "dft", "known_error": "On molecular and organic crystals with hydrogen in our tests, none with a Hubbard U, it put 14 formation energies 0.1 eV per atom below their measured enthalpies, and made volumes 5% too small, on average. Its competing phases and elements may have used any of our builds. Put on one zero, their energies agreed within 0.13 meV per atom in nine of ten, but about one magnetic run in fifty ended in another state."}, "notes": ["The hull is built from a list of measured and predicted phases of these elements, in the same method. Most of those were relaxed by a learned potential and then loosely by DFT, which in a few left the potential's cell as it was.", "The formation energy leaves out zero-point energy, which matters with so much hydrogen.", "The cohesive energy is relative to free atoms, and not to free molecules.", "An organic compound can lie far above the hull and still keep, since its bonds change only over high barriers.", "The groups are judged by their atoms' distances, and leave out bonds to metals.", "A label such as C1 counts that element's sites, in the structure's order.", "The formation energy is relative to graphite, H₂ molecules, O₂ molecules, N₂ molecules and Cl₂ molecules.", "Our list of phases has no other structure of this formula, so none was compared."], "caution": "Some of these results are doubtful; see the notes after them.", "values": {"formation_energy_eV_per_atom": -0.235, "energy_above_hull_meV_per_atom": 256, "cohesive_energy_eV_per_atom": 5.06, "band_gap_eV": 1.84, "gap_is_direct": false, "least_direct_gap_eV": 1.86, "density_g_per_cm3": 1.53, "volume_Å3_per_atom": 9.66, "magnetic_order": "none", "covalent_groups_of_non_metals_per_formula_unit": {"C16H14ClNO4": 1}, "dimensions_of_bonding": 0, "is_polar": false, "nearest_neighbours_Å": {"C–H": 1.08, "C–O": 1.21, "C–C": 1.35, "C–N": 1.42, "C–Cl": 1.71}, "neighbours": {"C1 and C12": "1 O at 1.22 Å and 2 C at 1.47 to 1.49 Å", "C2": "2 C at 1.35 and 1.49 Å (123° apart) and 1 Cl at 1.71 Å", "C3, C9, C14 and C15": "1 H at 1.08 Å and 2 C at 1.39 Å (C–C–C 120°)", "C4 and C11": "3 C at 1.39 to 1.48 Å", "C5 and C10": "1 O at 1.21 to 1.22 Å, 1 N at 1.42 Å and 1 C at 1.50 Å", "C6": "2 C at 1.35 and 1.48 Å and 1 N at 1.42 Å", "C7 and C16": "3 H at 1.09 Å and 1 C at 1.52 Å", "C8 and C13": "2 H at 1.09 to 1.10 Å (104 to 105° apart) and 2 C at 1.50 to 1.52 Å (C–C–C 112 to 113°)", "H1, H2, H3, H4, H5, H6, H7, H8, H9, H10, H11, H12, H13 and H14": "1 C at 1.08 to 1.10 Å", "O1, O2, O3 and O4": "1 C at 1.21 to 1.22 Å", "N": "3 C at 1.42 Å", "Cl": "1 C at 1.71 Å"}, "lowest_mixture_of_other_formulas": [{"formula": "C", "share_of_atoms": 0.431}, {"formula": "H2O", "space_group": "R-3", "share_of_atoms": 0.333, "formation_energy_eV_per_atom": -1.067, "structure_is_from": "the Materials Project"}, {"formula": "NH4Cl", "space_group": "P-43m", "share_of_atoms": 0.167, "formation_energy_eV_per_atom": -0.706, "structure_is_from": "the Materials Project"}, {"formula": "CH4", "space_group": "I-43m", "share_of_atoms": 0.069, "formation_energy_eV_per_atom": -0.258, "structure_is_from": "the Materials Project"}], "energy_above_that_mixture_meV_per_atom": 256}, "structure": {"cell": {"a": 8.024, "b": 8.091, "c": 12.251, "alpha": 98.21, "beta": 91.44, "gamma": 117.36}, "sites": [["C", "2i", 0.0105, 0.2006, 0.4684], ["C", "2i", 0.0168, 0.8802, 0.652], ["C", "2i", 0.0998, 0.6454, 0.3817], ["C", "2i", 0.1272, 0.7383, 0.4907], ["C", "2i", 0.163, 0.8428, 0.903], ["C", "2i", 0.1645, 0.9071, 0.7206], ["C", "2i", 0.214, 0.7476, 0.081], ["C", "2i", 0.2249, 0.9072, 0.0246], ["C", "2i", 0.2253, 0.5813, 0.3436], ["C", "2i", 0.2445, 0.1729, 0.8734], ["C", "2i", 0.2824, 0.7681, 0.5615], ["C", "2i", 0.3131, 0.8623, 0.678], ["C", "2i", 0.335, 0.2981, 0.79], ["C", "2i", 0.3792, 0.6116, 0.4141], ["C", "2i", 0.4085, 0.7056, 0.5224], ["C", "2i", 0.411, 0.5064, 0.8365], ["H", "2i", 0.021, 0.3791, 0.6725], ["H", "2i", 0.0696, 0.6342, 0.0747], ["H", "2i", 0.1363, 0.9659, 0.0604], ["H", "2i", 0.2004, 0.5068, 0.2591], ["H", "2i", 0.2338, 0.2552, 0.7169], ["H", "2i", 0.2659, 0.8025, 0.1684], ["H", "2i", 0.2997, 0.6857, 0.0442], ["H", "2i", 0.2981, 0.536, 0.8646], ["H", "2i", 0.3672, 0.0274, 0.0364], ["H", "2i", 0.4466, 0.2656, 0.7612], ["H", "2i", 0.4739, 0.5921, 0.773], ["H", "2i", 0.4775, 0.5619, 0.3854], ["H", "2i", 0.4711, 0.2686, 0.4229], ["H", "2i", 0.4812, 0.4478, 0.094], ["O", "2i", 0.0992, 0.6795, 0.8568], ["O", "2i", 0.1449, 0.2194, 0.5276], ["O", "2i", 0.2253, 0.2289, 0.9667], ["O", "2i", 0.4544, 0.9043, 0.739], ["N", "2i", 0.1861, 0.9784, 0.8354], ["Cl", "2i", 0.1547, 0.0686, 0.3]], "relaxed_in": "r²SCAN+rVV10", "before_relaxation": {"source": "a measured one from the Crystallography Open Database", "space_group": "P-1", "cell": {"a": 8.136, "b": 8.225, "c": 12.447, "alpha": 98.1, "beta": 92.3, "gamma": 116.82}, "sites": [["C", "2i", 0.01, 0.2022, 0.4658], ["C", "2i", 0.0193, 0.8762, 0.6541], ["C", "2i", 0.0978, 0.6483, 0.3857], ["C", "2i", 0.1266, 0.7389, 0.4934], ["C", "2i", 0.1645, 0.8405, 0.9011], ["C", "2i", 0.1669, 0.9052, 0.7208], ["C", "2i", 0.2112, 0.7455, 0.0781], ["C", "2i", 0.2214, 0.9027, 0.0225], ["C", "2i", 0.2225, 0.5869, 0.3475], ["C", "2i", 0.2498, 0.1667, 0.872], ["C", "2i", 0.2822, 0.7692, 0.5625], ["C", "2i", 0.3146, 0.8624, 0.6782], ["C", "2i", 0.3322, 0.2895, 0.7888], ["C", "2i", 0.3766, 0.6177, 0.4168], ["C", "2i", 0.4074, 0.7096, 0.5235], ["C", "2i", 0.4083, 0.4933, 0.8351], ["H", "2i", 0.0066, 0.3717, 0.6615], ["H", "2i", 0.0825, 0.6479, 0.0695], ["H", "2i", 0.1392, 0.9507, 0.0547], ["H", "2i", 0.2026, 0.5243, 0.2742], ["H", "2i", 0.2356, 0.2554, 0.727], ["H", "2i", 0.2554, 0.7926, 0.156], ["H", "2i", 0.2892, 0.6949, 0.0446], ["H", "2i", 0.3086, 0.517, 0.8627], ["H", "2i", 0.3498, 0.0049, 0.0359], ["H", "2i", 0.4332, 0.2671, 0.76], ["H", "2i", 0.4591, 0.5659, 0.7777], ["H", "2i", 0.461, 0.5751, 0.3907], ["H", "2i", 0.4863, 0.268, 0.4301], ["H", "2i", 0.4933, 0.471, 0.105], ["O", "2i", 0.1017, 0.6818, 0.8554], ["O", "2i", 0.1423, 0.2193, 0.5238], ["O", "2i", 0.2362, 0.223, 0.9643], ["O", "2i", 0.4546, 0.9037, 0.7382], ["N", "2i", 0.1911, 0.9761, 0.8347], ["Cl", "2i", 0.1516, 0.0761, 0.2983]]}}, "measured": ["Measured at 123 K: a = 8.136 Å, b = 8.225 Å, c = 12.447 Å, α = 98.10°, β = 92.30° and γ = 116.82° (Idris et al., Acta Crystallographica E, 2014; COD 2239059). The relaxed volume is 4.8% smaller. In the measured cell, the relaxed fractional coordinates put every atom but H within 0.13 Å of its measured place, and every H within 0.22 Å. A measured place of H is often rough, above all where it was found with X-rays, which hardly see H and put it too near the atom that it is bonded to."], "notes_on_the_results": {"notes": ["DFT reaches this structure both by itself and after a learned potential has taken the relaxation's first steps. No distortion of lower symmetry was looked for, except any that an order of spins or orbitals brings, so the crystal may be unstable against one.", "The strongest bonds, judged by their lengths, form separate C₁₆H₁₄O₄NCl groups, and the shortest contact between those is H–H at 2.29 Å. Between atoms other than H it is C–O at 3.04 Å.", "No moments survive from a start with parallel spins.", "The band gap is indirect, from the zone-boundary point k = (0, 0.5, 0) to the zone-boundary point k = (0, 0, 0.5). The least direct gap lies at the zone-boundary point k = (0.5, 0, −0.5). Here k is in the reciprocal axes of the conventional cell.", "In our tests on crystals of molecules, so narrow a gap in r²SCAN+rVV10 was typically 25 to 40% narrower than HSE06's, which may itself be too narrow."]}, "run_times": {"relaxation_and_ground_state": ["The learned potential PET-MAD, first guess at the structure, which DFT may not use (72 atoms): 48 s on 4 vCPUs (AMD EPYC).", "r²SCAN+rVV10 single point, 2 runs (72 atoms, 18 k-points, spin-polarised): 13 to 40 s each on 16 vCPUs.", "r²SCAN+rVV10 relaxation, 5 runs (72 atoms): from 12 s (18 k-points, 2 steps) to 38 s (18 k-points, 14 steps) on 16 vCPUs, summing to 2.1 min.", "r²SCAN+rVV10 single point with band energies, 2 runs (72 atoms, 18 k-points): 33 s (bands at 96 k-points) and 51 s (bands at 66 k-points) on 16 vCPUs.", "Together these used 73 vCPU-minutes."]}}